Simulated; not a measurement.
{"formula": "Ba4InNb3O12", "space_group": "Im-3m", "property": "orbital make-up of the electronic states", "method": {"name": "r²SCAN, with Löwdin's projections of the states", "program": "our DFT code", "known_error": "In our tests on 61 crystals, our DFT code and VASP agreed within 0.05 eV on a centre and 1 point on a share nine times in ten, but another choice of orbitals often changes a share by 10 to 60% of itself, and typically moves a centre by 0.1 eV, or by 0.3 for an early metal's d and 0.7 for a metal's p."}, "notes": ["Our DFT code projects the states on free atoms' orbitals, made orthogonal by Löwdin's method, and our own script averages over energy, so counts and shares are approximate.", "A shell's centre is the mean energy of the middle 80% of its filled states, over all its element's atoms, and its marks are the means around their 10% and 90% points. Its count includes its share of the bonds, so a formally empty shell has one too.", "What a shell has below the lowest energy that is counted, as in the 2s bands of N, O and F, is left out, so its count can be short.", "Energies are from the Fermi level, and states are counted down to −12 eV, or −17 for Ba 5p and In 5s. A shell may have gaps between its marks, so its centre is a mean and needn't be a level. Weight in a distant band can pull a mark far out, and the centre too.", "Densities of states are of both spins, and are converged to about 5%, except beside narrow peaks and in dips. Those at the Fermi level are averaged over about 0.1 eV, so beside a steep edge they take in its tail.", "The rest of the states lies in shells that aren't named, such as most elements' outer s, or in no orbital, as between the atoms. Most metals' empty p shells aren't projected on, so their neighbours' counts and shares take in part of that weight.", "The empty d shell of Ba is projected on for the shares, and not for the counts.", "The d shell of Ba is wide enough to take in part of the neighbours' states, so its weight at the Fermi level can be too high.", "These states are calculated without spin–orbit coupling, which would split Ba 5p and In 5p.", "The remaining notes are on the crystal's structure and ground state.", "Without a U, r²SCAN can turn an insulating oxide or halide with moments into a metal.", "r²SCAN can give a metal moments that are too large, or that the real one lacks, and can choose the wrong order."], "caution": "The crystal's structure or ground state is in some doubt; see the notes after the results.", "values": {"filled_shells": {"Ba 5p": {"electrons_per_atom": 5.9, "centre_eV": -13.8, "lower_mark_eV": -14.1, "upper_mark_eV": -12.6}, "In 5s": {"electrons_per_atom": 0.5, "centre_eV": -8.59, "lower_mark_eV": -9.0, "upper_mark_eV": -7.0}, "In 5p": {"electrons_per_atom": 0.7, "centre_eV": -6.55, "lower_mark_eV": -7.5, "upper_mark_eV": -4.6}, "Nb 4d": {"electrons_per_atom": 2.8, "centre_eV": -5.64, "lower_mark_eV": -7.6, "upper_mark_eV": -0.2}, "O 2p": {"electrons_per_atom": 5.0, "centre_eV": -5.23, "lower_mark_eV": -7.2, "upper_mark_eV": -3.9}}, "states_at_the_fermi_level_per_eV_per_atom": 0.26, "mean_states_per_eV_per_atom_in_ranges_from_the_fermi_level": {"−1.5 to 0 eV": 0.066, "−0.3 to 0 eV": 0.24, "0 to 0.3 eV": 0.18, "0 to 1.5 eV": 0.36}, "shares_at_the_fermi_level_percent": {"Nb 4d": 74, "O 2p": 20, "Ba 5d": 3, "the rest": 2}, "states_at_the_fermi_level_per_eV_per_atom_of_its_element": {"Ba 5d": 0.039, "In 5s": 0.002, "In 5p": 0.01, "Nb 4d": 1.3, "O 2p": 0.088}}, "structure": {"cell": {"a": 8.266}, "sites": [["Ba", "8c", 0.25, 0.25, 0.25], ["In", "2a", 0, 0, 0], ["Nb", "6b", 0, 0.5, 0.5], ["O", "12d", 0.25, 0, 0.5], ["O", "12e", 0.2597, 0, 0]], "relaxed_in": "r²SCAN", "starting_structure": "a calculated one from the Alexandria database"}, "ground_state": {"method": "r²SCAN", "program": "our DFT code", "energy_above_hull_meV_per_atom": 67, "magnetic_order": "ferromagnetic"}, "notes_on_the_results": {"notes": ["Within 1.5 eV of the Fermi level the density of states, per eV and atom and averaged over about 0.1 eV, is highest (0.68) at +1.45 eV. Unaveraged, it is under 0.002, as in a gap or a very light band, from about −3.47 to −0.57 eV.", "The remaining notes are on the crystal's structure and ground state.", "The Nb ions lie on a symmetry axis and, by a rough count from the net moment, may have their d level partly filled, and no run started from a Jahn–Teller distortion that alternates from ion to ion. So r²SCAN could have missed a gap that needs such a distortion, or an order of the orbitals or charges.", "The ground state's Fermi level lies about 0.6 eV above a gap of about 2.9 eV, with 2 electrons between them for every 20 atoms."]}, "run_times": {"this_property": ["Our DFT code, r²SCAN single point with density of states, 2 runs (20 atoms, 6×6×6 k-mesh, 11×11×11 k-mesh for the density of states, spin-polarised): 41 s each on 16 vCPUs (AMD EPYC).", "Of these, the runs added for the analysis of the shells (methods run: r²SCAN) used 11 vCPU-minutes.", "Of these, the runs added for the analysis of the Fermi level (methods run: r²SCAN) used 11 vCPU-minutes.", "A calculation may also rest on runs that weren't added for it."]}}